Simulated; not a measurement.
{"film": "amorphous In–Ga–Zn oxide (In:Ga:Zn = 1:2:1)", "defect": "one added H", "series": "Added H atoms in amorphous In–Ga–Zn oxide (In:Ga:Zn = 1:2:1), from site to site", "method": "Plane-wave PAW DFT in our DFT code, at the one k-point (¼, ¼, ¼) and at the film's own fixed lattice. r²SCAN found the structures, with the middle of a smooth cutoff at 330 eV in the searches and then at 540 eV. HSE06, DD-PBE0 and HISS are single points at those structures, at 510 eV. DD-PBE0 has 1/ε∞ = 0.287 of exact exchange, by the film's calculated ε∞, and HISS is a double range-separated hybrid. An even number of electrons was relaxed without spin, and then tested for a lower magnetic state in r²SCAN, but in the hybrids only at saddles with a narrow gap. \"HSE06, relaxed\" is no single point, but has each structure converged again in HSE06. At each charge DFT relaxed starting structures about the site, and for a full shell that stayed there a learned potential proposed more. The lowest form at the site was taken, which needn't be the lowest in the cell. Where hops were searched, it then settled, step by step, into any lower minimum that it reaches with its electrons kept, either over less than 0.2 eV or, if that minimum is no hop away, by a way no higher than its lowest hop. Values are for the settled form unless they say otherwise. H was searched throughout one sphere, of radius 3.5 Å about an O, so its forms lie at different places. At +1 it's a hydroxyl. At −1 it was searched as H⁻ on metal, and separately as a hydroxyl beside two electrons that metals trap within 4.2 Å of the H, and a level takes the lower of those in each method unless it says otherwise. That second search mostly began by drawing two metals together as the O between them made way. It had no learned potential, hops or settling, so how fast its form arises is unknown, and charge 0 wasn't started from it. A formation energy has the Fermi level at the conduction edge, counts O from ½O₂ and H from ½H₂ at rest, and has Kumagai and Oba's correction for a charge's images. A level (q/q′) is the Fermi level at which those charges tie. Levels are counted from the same method's conduction edge in the perfect cell, with its atoms at rest, so a negative one is in the gap and a positive one in the band. That edge is at Γ, from a 2×2×2 mesh. Electrons that spread over more than a quarter of the atoms are the band's, and give no value. Atoms' shares and charges, lengths and harmonic wavenumbers are r²SCAN's. A free energy adds the ideal gas and three modes for each atom that comes or goes, and no other change in the film's vibrations or edges. To see whether the glass itself had relaxed, each full shell's form was undone, with any missing O put back in the best of up to 25 holes. A form one hop away wasn't, and may include such a gain. It's the end of one of the lowest few hops, and others may end lower. In, Ga and Zn count as bonded to O within 2.65, 2.35 and 2.5 Å, and to H within 2.45, 2.2 and 2.25. A bond to O is broken or made if it passes that by 0.15 Å on both sides. Coordinates are in Å from the O, the vacant site, the H or the middle of two H.", "film's_making": "The film is modelled by 8 cubic, periodic and stoichiometric cells of 171 atoms, with no surface and no hydrogen of their own. A learned potential cooled each from a melt, at 10 K/ps from 1,900 to 700 K, at no pressure. r²SCAN relaxed the cells to zero pressure, though a cube keeps a shear stress of about 1 GPa, and aged them: it put a vacancy (neutral, and +2) or a proton at each O, or a hydride beside each metal atom, relaxed, undid that and relaxed again, and kept any form that was over 0.04 eV lower with no O–O or metal–metal bond. A wider search can still find lower ones. A sputtered or ALD film isn't made so, and its structure may differ.", "known_errors": "At 34 sites r²SCAN's search was repeated with twice the effort and another seed. Of their 60 forms, 49 kept their energy within 0.05 eV. Seven came out lower, by up to 0.4 eV (about 30% of r²SCAN's gap), and four higher, by up to 0.75. Forms in five compositions were relaxed again in cells eight times as large, in r²SCAN at the lower cutoff and with no new search. Some bare vacancies then gave their electrons to the band, and fell by 0.4 to 1.5 eV (30% of r²SCAN's gap or more), so the small cell can hold forms that a film wouldn't. They were all three neutral ones whose filled level lay within 0.3 eV of the conduction edge, three of 13 from there to 0.7, and seven of nine at +1 within 0.6, but none of 13 deeper forms. With electrons kept at the defect, 39 levels moved by 0.05 eV (root mean square; 4% of that gap), and 81 formation energies by 0.06, but 20 others, in which more than five atoms move over 0.5 Å, by 0.18 (15%). At the same structures, 16 r²SCAN levels differed in VASP by 0.04 eV, and 40 formation energies by 0.07 (root mean squares; 3 and 5% of the gap). From each method's conduction edge, 29 levels lay on average 0.57 eV higher in r²SCAN than in the RPA with G₀W₀'s edge, and 0.40 higher in HSE06 (19 and 14% of G₀W₀'s gap). DD-PBE0's and HISS's differed from the RPA's by 2 and 5% of it (root mean squares), though their gaps are 17% wider. Those tests were made before the hydroxyl was searched at −1. With about twice the starts its energy stayed within 0.05 eV at 17 of 24 sites, fell at six, by up to 0.3 eV (about 25% of r²SCAN's gap), and rose at one, by 0.4. A site then also starts from the whole cell's other minima, which lowered about one in eight, by a median of 0.3 eV and up to 1.2. Others may be missed by as much. In cells eight times as large, 20 forms with two electrons trapped beside one H were relaxed again too. Five of the nine whose filled level lay over r²SCAN's conduction edge or within 0.3 eV of it gave them to the band, but none of 11 deeper ones. With their electrons kept, their levels moved by 0.05 eV (root mean square; 3% of r²SCAN's gap). With the hydroxyl, 13 r²SCAN levels differed in VASP by 0.02 eV (2% of the gap), and 11 lay on average 0.57 eV over the RPA's, HSE06's 0.36 over, DD-PBE0's 0.04 under and HISS's 0.06 over (19, 12, 1 and 2% of G₀W₀'s gap). The correction for images puts its whole charge at the H, which by a model of two point charges lowers its level by about 0.02 eV.", "lab_check": "We found no measured thermodynamic level or formation energy of this defect in an amorphous film, so those and their trends with composition are unchecked. r²SCAN and HSE06 make H a shallow donor in crystalline ZnO, In₂O₃ and β-Ga₂O₃, as H or muonium is observed to be, while DD-PBE0 and HISS put its (+1/−1) level 0.3 eV under β-Ga₂O₃'s conduction edge. In dense amorphous InGaZnO₄ each method makes the lowest H⁺ stabler than the lowest H⁻ up to the conduction edge, in all eight cells, and in HSE06 no neutral atom was stable at any of 58 sites, as measured carriers and muons imply. A hydroxyl beside two trapped electrons, which was searched after that check, is stabler than the cell's lowest H⁺ at the edge in one of them in DD-PBE0 and HISS, and in none in r²SCAN or HSE06. With no bar set, H⁻'s filled level there (at the 50 or so sites where it stood out from the valence band) was on average 27% shallower in HSE06 than a measured state that grows with H but may be OH's, and 3 to 6% deeper in HISS and DD-PBE0. Five of hydrogen's harmonic wavenumbers in crystalline ZnO and In₂O₃ were 5.3% from measured ones in r²SCAN (root mean square, with the stretches' anharmonicity taken out), which just misses our bar of 5%. HSE06's gap of amorphous InGaZnO₄ is 21% under measured ones, and DD-PBE0's and HISS's are 8 to 9% over.", "cell": {"atoms": "In18 Ga36 Zn18 O99", "side_Å": 12.93, "film's_density_g/cm³": 5.66}, "site": "cell 8, site 122, an O that was chosen at random, apart from its cell's others", "cell's_gap_eV": {"r²SCAN": 1.71, "HSE06": 2.87, "DD-PBE0": 3.94, "HISS": 3.82, "HSE06, relaxed": 2.92}, "calculated_static_permittivity_in_the_correction": 12.2, "charges": [{"charge": "+1", "starting_structures": "58, of which 10 went to another place or bonding", "hydrogen_is": "a hydroxyl", "hydrogen": [{"nearest_O_Å": 0.984, "next_O_Å": 1.85, "between_those_O_Å": 2.76, "nearest_O's_metals": "Ga at 1.89 Å (4 O), Ga at 1.97 Å (5 O)", "Bader_charge_e": 0.61}], "from_the_chosen_site_Å": 0.93, "film's_change": {"furthest_move": "In by 1.43 Å", "move_over_0.5_Å": "1 In and 2 O", "bonds_broken": "3 In–O and 1 Ga–O", "bonds_made": "1 In–O and 1 Zn–O"}, "atoms_within_3.5_Å_xyz": "H 0.00 0.00 0.00; O 0.61 -0.32 -0.70; O -1.69 0.29 0.69; Ga -0.27 -2.02 -1.16; Ga 1.93 1.01 -0.96; O 0.32 0.84 2.41; In -1.08 2.10 1.53; O -0.86 -2.62 0.71; O 1.84 2.11 0.54; Ga -2.02 -1.39 1.46; O -2.10 -1.48 -1.36; In -2.70 0.51 -1.08; O -1.50 2.12 -1.90; Ga 2.07 1.29 2.19", "H's_wavenumbers_cm⁻¹": [3374, 1254, 600], "formation_energy_eV": {"r²SCAN": -0.65, "HSE06": -0.47, "DD-PBE0": -0.04, "HISS": -0.13, "HSE06, relaxed": -0.44}, "of_which_the_images'_correction_in_r²SCAN_eV": 0.12, "to_add_for_a_free_energy_eV": {"for its H, against 0.05 bar of H₂": {"100 °C": 0.44}}}, {"charge": "0", "searched_without": "any start from the hydroxyl beside trapped electrons, which with one electron may be a form too, and the lowest", "starting_structures": "2, of which 1 trapped their charge elsewhere in the film and 1 gave electrons to the conduction band", "no_form": "r²SCAN found none here, and the hybrids weren't tried."}, {"charge": "−1", "searched_as": "H⁻ on metal", "starting_structures": "45, of which 10 went to another place or bonding and 4 gave electrons to the conduction band", "hydrogen_is": "H on metal", "hydrogen": [{"nearest_O_Å": 2.727, "its_metals": "Ga at 1.54 Å (3 O)", "Bader_charge_e": -0.38}], "from_the_chosen_site_Å": 3.0, "film's_change": {"furthest_move": "O by 1.94 Å", "move_over_0.5_Å": "2 O and 1 Zn", "bonds_broken": "2 Ga–O and 1 Zn–O", "bonds_made": "1 In–O, 1 Ga–O and 1 Zn–O"}, "atoms_within_3.5_Å_xyz": "H 0.00 0.00 0.00; Ga -1.24 0.86 0.30; Ga 0.49 -2.47 -0.79; O -1.28 -2.11 -1.15; Ga 0.54 0.27 -2.74; O 1.38 -1.26 -2.16; O -2.89 0.02 -0.27; O -1.51 1.28 2.13; O -0.22 -1.49 2.50; O -1.37 2.55 -0.47; O -1.28 0.66 -2.61; O 1.05 2.68 0.90; O 1.28 1.82 -2.10; O 2.05 -2.25 0.30; Ga 1.28 -2.48 2.00; Zn -2.47 -0.90 -2.23; Ga -0.92 -0.07 3.35", "H's_wavenumbers_cm⁻¹": [1980, 663, 628], "formation_energy_eV": {"r²SCAN": 0.54, "HSE06": 0.4, "DD-PBE0": -0.08, "HISS": -0.09, "HSE06, relaxed": 0.37}, "of_which_the_images'_correction_in_r²SCAN_eV": 0.08, "to_add_for_a_free_energy_eV": {"for its H, against 0.05 bar of H₂": {"100 °C": 0.32}}}, {"charge": "−1", "searched_as": "a hydroxyl beside two trapped electrons", "starting_structures": "93, of which 26 gave electrons to the conduction band, 5 trapped their charge elsewhere in the film and 22 went to another place or bonding", "hydrogen_is": "a hydroxyl", "hydrogen": [{"nearest_O_Å": 0.98, "next_O_Å": 2.12, "between_those_O_Å": 3.05, "nearest_O's_metals": "Ga at 1.89 Å (4 O), Ga at 1.99 Å (5 O)", "Bader_charge_e": 0.61}], "trapped_electrons": {"of_the_highest_filled_level": "In with 3 O has 33% (and gains 0.92 e), Ga with 4 O has 5% (and gains 0.09 e)", "closest_of_those_metals": "In–Ga at 2.88 Å, against 3.01 in the perfect film"}, "from_the_chosen_site_Å": 1.09, "film's_change": {"furthest_move": "O by 1.40 Å", "move_over_0.5_Å": "3 O and 1 In", "bonds_broken": "4 In–O and 1 Ga–O", "bonds_made": "1 In–O, 1 Ga–O and 1 Zn–O"}, "atoms_within_3.5_Å_xyz": "H 0.00 0.00 0.00; O 0.30 -0.15 -0.92; O 0.03 0.77 1.98; O -2.23 0.45 0.48; Ga 1.59 1.19 -1.28; Ga -0.62 -1.83 -1.45; O -1.22 -2.43 0.41; O 1.53 2.29 0.22; In -1.31 2.26 1.09; Ga 1.72 1.42 1.86; Ga -2.43 -1.25 1.15; O -2.44 -1.28 -1.68; O 0.75 -3.02 -1.06; In -3.00 0.75 -1.38", "H's_wavenumbers_cm⁻¹": [3479, 1209, 556], "trapped_electrons'_Kohn–Sham_level_eV": {"r²SCAN": -0.14, "HSE06": -0.64, "DD-PBE0": -1.53, "HISS": -1.04, "HSE06, relaxed": -0.76}, "formation_energy_eV": {"r²SCAN": 0.62, "HSE06": 0.41, "DD-PBE0": 0.02, "HISS": 0.28, "HSE06, relaxed": 0.38}, "of_which_the_images'_correction_in_r²SCAN_eV": 0.07, "to_add_for_a_free_energy_eV": {"for its H, against 0.05 bar of H₂": {"100 °C": 0.44}}, "relaxed_at_+1,_in_r²SCAN_at_the_lower_cutoff": {"over_the_form_given_at_+1_eV": 0.0, "film's_furthest_atom_from_its_first_place_Å": 1.43}}], "level_(+1/−1)_from_the_conduction_edge_eV": {"r²SCAN": 0.6, "HSE06": 0.44, "DD-PBE0": -0.02, "HISS": 0.02, "HSE06, relaxed": 0.41}, "that_level_with_each_form_at_−1_eV": {"searched as H⁻ on metal": {"r²SCAN": 0.6, "HSE06": 0.44, "DD-PBE0": -0.02, "HISS": 0.02, "HSE06, relaxed": 0.41}, "searched as a hydroxyl beside two trapped electrons": {"r²SCAN": 0.64, "HSE06": 0.44, "DD-PBE0": 0.03, "HISS": 0.21, "HSE06, relaxed": 0.41}}, "stable_charge_at_the_conduction_edge,_before_any_hop": {"r²SCAN": "+1", "HSE06": "+1", "DD-PBE0": "−1", "HISS": "+1", "HSE06, relaxed": "+1"}, "those_methods_agree_on_it": false, "repeats": [{"method": "Exact exchange with RPA correlation in our DFT code, on r²SCAN's orbitals, with a screening cutoff of 200 eV and at the same k-point and structures. The program warns of so coarse a mesh, but in one InGaZnO₄ cell a 2×2×2 one moved a level and two barriers by under 0.01 eV (about 1% of a barrier). The gap and the edge are G₀W₀'s, on r²SCAN, with a 2×2×2 mesh and a screening cutoff of 100 eV, and the images' correction is r²SCAN's.", "cell's_gap_eV": 3.42, "level_(+1/−1)_with_the_first_form_at_−1,_from_the_conduction_edge_eV": -0.05}], "notes": ["At charge +1, the film doesn't go back once the defect is undone, but in r²SCAN stays 0.10 eV over where it began.", "In the first form at −1, the film doesn't go back once the defect is undone, but in r²SCAN stays 1.08 eV over where it began.", "In the second form at −1, in r²SCAN, the highest filled level lies over the conduction edge or within 0.3 eV of it, so in a larger cell the band may take its electrons.", "In the second form at −1, the film doesn't go back once the defect is undone, but in r²SCAN stays 0.10 eV over where it began."], "note_on_the_runs": "A run of rough relaxations has up to four, with the time of all and the steps of the longest.", "run_times": ["rough r²SCAN relaxations of a search, in our DFT code, 32 runs (171 to 172 atoms): 32 to 591 s each on 8 vCPUs (AMD EPYC, Intel Xeon).", "relaxations with a learned potential, and not DFT, 2 runs (172 atoms): 7 to 8 s each on one shared H100.", "r²SCAN relaxation and single point, in our DFT code, 7 runs (171 to 172 atoms): 171 to 308 s each on 8 vCPUs (AMD EPYC, Intel Xeon).", "single points in HSE06, DD-PBE0, HISS, with the search for lower states, in our DFT code, 3 runs (171 to 172 atoms): 39 to 57 s each on one H200.", "HSE06 relaxation and single point, in our DFT code, 3 runs (171 to 172 atoms): 23 to 28 s each on one H200.", "r²SCAN force constants by finite differences, in our DFT code, 3 runs (172 atoms): 260 to 779 s each on 8 vCPUs (AMD EPYC, Intel Xeon).", "the molecule H₂ in each method, in our DFT code (2 atoms): 43 s on one H200.", "rough r²SCAN relaxations of a search, in our DFT code, 26 runs (171 to 172 atoms): 174 to 2,795 s each on 4 vCPUs (AMD EPYC, Intel Xeon).", "single points in HSE06, DD-PBE0, HISS, with the search for lower states, in our DFT code (172 atoms): 49 s on one H100.", "HSE06 relaxation and single point, in our DFT code (172 atoms): 54 s on one H100.", "single point with r²SCAN, then GW, in our DFT code (171 atoms): 38 s on one H200.", "single point with r²SCAN, then the RPA, in our DFT code, 2 runs (172 atoms): 88 to 94 s each on one H200.", "single points in r²SCAN, HSE06, DD-PBE0, HISS, with the search for lower states, in our DFT code (171 atoms): 123 s on one H200.", "single points in HSE06, with the search for lower states, in our DFT code (171 atoms): 39 s on one H200."]}